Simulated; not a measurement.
{"formula": "KSr2NpO5", "space_group": "Immm", "property": "Mössbauer parameters", "of": {"nucleus": "237Np"}, "method": {"name": "r²SCAN", "program": "dft", "known_error": "In our tests its isomer shifts missed 6 measured ones by 6 mm/s on average, of a range of 92."}, "notes": ["The parameters are for atoms at rest. They are calculated with harder PAW data than usual. Velocities are for the γ ray of 59.54 keV. They are calculated without the U, on the structure and in the magnetic order that r²SCAN+U gave. The coupling is eQVzz, for the ground level's tabulated quadrupole moment Q of +3886 mb (Stone, IAEA, INDC(NDS)-0833, 2021).", "The isomer shift is against NpAl₂, from the density at the nucleus by a straight line that is fitted to the measured shifts of 6 sites. So few sites, of which only one is in a metal, make the known error itself unsure. The one of Np(VI) was missed by 16 mm/s when it was left out of the fit. We haven't compared this nucleus's calculated couplings with measured ones.", "Spin–orbit coupling is left out, which can move the gradients at and beside Np. In our tests it moved some heavy elements' by next to nothing, and Bi's in Bi₂Se₃ by over half.", "The gradients are those of the magnetic state, whose order, uneven filling of the orbitals or slight distortion can give a site a gradient or an asymmetry that the structure's symmetry forbids.", "The remaining notes are on the crystal's structure and ground state.", "The ground state's moments on neptunium are the spins alone, without the orbital moments that spin–orbit coupling brings. The real moments on neptunium, and their order, may be quite different, or they may vanish.", "With spin–orbit coupling a gap in r²SCAN+U is usually too narrow, so it needn't be nearer the real one than the gap without.", "r²SCAN+U can choose the wrong magnetic order, or give one to a crystal that really has none."], "caution": "The crystal's structure or ground state is in some doubt; see the notes after the results.", "values": {"sites": {"Np": {"isomer_shift_mm_per_s": -39, "quadrupole_coupling_mm_per_s": null}}}, "structure": {"cell": {"a": 4.349, "b": 6.252, "c": 11.767}, "sites": [["K", "2a", 0, 0, 0], ["Sr", "4j", 0.5, 0, 0.2789], ["Np", "2c", 0.5, 0.5, 0], ["O", "2d", 0.5, 0, 0.5], ["O", "8l", 0, 0.2226, 0.3637]], "relaxed_in": "r²SCAN+U (U = 1 eV on Np)", "starting_structure": "a calculated one from the Alexandria database"}, "ground_state": {"method": "r²SCAN+U", "program": "dft", "energy_above_hull_meV_per_atom": 55, "magnetic_order": "antiferromagnetic"}, "notes_on_the_results": {"notes": ["At Np the calculation gives a quadrupole coupling eQVzz of +38.99 mm/s, from Vzz = +19.9 along b and η = 0.10, with Vzz in 10²¹ V/m².", "No quadrupole coupling is given as a value, since the f shell may be partly filled, and this calculation can't be relied on for which of its orbitals are filled.", "No hyperfine field is given, since at Np it usually comes mostly from the 5f electrons' orbital moment, which needs spin–orbit coupling.", "The remaining notes are on the crystal's structure and ground state.", "The electrons with a U may settle in several states, and this is the lowest that a search found in this cell."]}, "run_times": {"this_property": ["r²SCAN single point (18 atoms, 30 k-points, spin-polarised): 49 s on 4 vCPUs (Intel Xeon).", "r²SCAN single point (18 atoms, 135 k-points, spin-polarised): 46 s on 16 vCPUs (Intel Xeon).", "r²SCAN single point with electric field gradients (18 atoms, 135 k-points, spin-polarised, 800 eV cutoff): 91 s on 16 vCPUs (Intel Xeon).", "Together these used 40 vCPU-minutes."]}}